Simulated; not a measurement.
{"formula": "La5Ni2Au2", "space_group": "Cmce", "property": "relaxed structure and formation energy", "method": {"name": "r²SCAN", "program": "our DFT code", "known_error": "On alloys and other crystals with few anions or none in our tests, it missed measured formation enthalpies by 0.05 eV per atom and volumes by 1.5% on average. Its competing phases and elements may have used any of our builds. Put on one zero, their energies agreed within 0.13 meV per atom in nine of ten, but about one magnetic run in fifty ended in another state."}, "notes": ["A learned potential took the relaxation's first steps, and DFT finished it. No distortion of lower symmetry was looked for, except any that an order of spins or orbitals brings, so the crystal may be unstable against one.", "The values with spin–orbit coupling rest on a further run, with no atom moved. All the others leave it out. In our tests on six compounds, our DFT code and VASP differed by 0.01 eV per atom on average in the coupling's effect on the formation energy.", "The hull is built from a list of measured and predicted phases of these elements, in the same method. Most of those were relaxed by a learned potential and then loosely by DFT, which in a few left the potential's cell as it was.", "In our tests the cohesive energies of 22 transition metals missed by 0.4 eV per atom on average, and a compound carries its elements' errors in proportion.", "The states at the Fermi level are averaged over about 0.1 eV.", "A label such as La1 counts that element's sites, in the structure's order.", "The formation energy is relative to double hcp La, ferromagnetic fcc Ni and fcc Au.", "Our list of phases has no other structure of this formula, so none was compared."], "values": {"formation_energy_eV_per_atom": -0.473, "energy_above_hull_meV_per_atom": 57, "cohesive_energy_eV_per_atom": 4.45, "band_gap_eV": 0.0, "states_at_fermi_level_per_eV_per_atom": 1.0, "unenhanced_sommerfeld_coefficient_mJ_per_K2_per_mol_of_atoms": 2.36, "density_g_per_cm3": 8.33, "volume_Å3_per_atom": 26.72, "magnetic_order": "none", "formation_energy_with_spin_orbit_eV_per_atom": -0.484, "band_gap_with_spin_orbit_eV": 0.0, "states_at_fermi_level_with_spin_orbit_per_eV_per_atom": 0.99, "dimensions_of_bonding": 3, "is_polar": false, "nearest_neighbours_Å": {"Ni–Ni": 2.61, "La–Ni": 2.79, "La–Au": 3.14}, "neighbours": {"La1": "4 Ni (2 at 2.79 and 2 at 3.58 Å, the nearest two 180° apart), 2 Au at 3.14 Å and 8 La (4 at 3.58 and 4 at 3.62 Å)", "La2": "3 Ni (1 at 2.88, 1 at 3.12 and 1 at 3.21 Å), 3 Au (1 at 3.16, 1 at 3.18 and 1 at 3.23 Å) and 7 La at 3.58 to 3.98 Å", "Ni": "1 Ni at 2.61 Å and 8 La at 2.79 to 3.58 Å", "Au": "7 La at 3.14 to 3.23 Å"}, "shortest_distances_of_other_pairs_Å": {"Au–Au": 3.86}, "lowest_mixture_of_other_formulas": [{"formula": "La2NiAu", "space_group": "Pnma", "share_of_atoms": 0.698, "formation_energy_eV_per_atom": -0.585, "structure_is_by_analogy": true}, {"formula": "La7Ni3", "space_group": "P6_3mc", "share_of_atoms": 0.159, "formation_energy_eV_per_atom": -0.2, "structure_is_from": "the Materials Project"}, {"formula": "La2Au", "space_group": "Pnma", "share_of_atoms": 0.143, "formation_energy_eV_per_atom": -0.632, "structure_is_from": "the Materials Project"}], "energy_above_that_mixture_meV_per_atom": 57}, "structure": {"cell": {"a": 15.415, "b": 7.179, "c": 8.694}, "sites": [["La", "4a", 0, 0, 0], ["La", "16g", 0.1292, 0.144, 0.3261], ["Ni", "8f", 0, 0.1321, 0.6028], ["Au", "8d", 0.2035, 0, 0]], "relaxed_in": "r²SCAN", "before_relaxation": {"source": "a calculated one from the Alexandria database", "space_group": "Cmce", "cell": {"a": 15.546, "b": 7.293, "c": 8.597}, "sites": [["La", "4a", 0, 0, 0], ["La", "16g", 0.1287, 0.1496, 0.3256], ["Ni", "8f", 0, 0.1307, 0.6068], ["Au", "8d", 0.2053, 0, 0]]}}, "notes_on_the_results": {"notes": ["No lower state came from starting with parallel or opposed spins."]}, "run_times": {"relaxation_and_ground_state": ["The learned potential PET-OMat, first guess at the structure, which DFT may not use (18 atoms): 9 s on 4 vCPUs (Intel Xeon).", "Our DFT code, r²SCAN single point, 2 runs (18 atoms): 18 s (60 k-points, light settings) and 68 s (24 k-points, spin-polarised) on 4 vCPUs (Intel Xeon).", "Our DFT code, r²SCAN single point, 17 runs (18 atoms): from 18 s to 74 s (both of those: 60 k-points, spin-polarised, light settings) on 16 vCPUs (Intel Xeon), summing to 8.6 min.", "Our DFT code, r²SCAN relaxation (18 atoms, 90 k-points, 7 steps): 67 s on 16 vCPUs (Intel Xeon).", "Our DFT code, r²SCAN single point with band energies (18 atoms, 120 k-points, bands at 98 k-points): 51 s on 16 vCPUs (Intel Xeon).", "Our DFT code, r²SCAN single point with density of states (18 atoms, 48 k-points, 384-point k-mesh for the density of states): 41 s on 16 vCPUs (Intel Xeon).", "Our DFT code, r²SCAN+SOC single point with density of states (18 atoms, 48 k-points, 384-point k-mesh for the density of states): 1.8 min on 16 vCPUs (Intel Xeon).", "Together these used 3.6 vCPU-hours."]}}